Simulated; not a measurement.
{"title": "A matched pair for the selective deposition of Ru: Ru(EtCp)₂, with MeSH as the inhibitor, on TiN(100) and on Si₃N₄", "precursor": "Ru(EtCp)₂ [bis(ethylcyclopentadienyl)ruthenium]", "inhibitor": "MeSH [methanethiol]", "co-reactant": "H₂ [hydrogen]", "series": ["Selective deposition: Ru(EtCp)₂ [bis(ethylcyclopentadienyl)ruthenium], after each inhibitor, on two surfaces. The first is bare TiN(100), and the second is amorphous Si₃N₄ with 4.3 NH₂ and 4.3 NH per nm²"], "method": "Plane-wave PAW DFT, on periodic slabs. Learned potentials quenched any glass and proposed the poses and paths, and r²SCAN+rVV10 refined the lowest, so it gives the structures, bond lengths and charges. The other functionals' energies are single points on those structures, with hybrids only where the slab has a gap. A lower pose or path may exist, and only a few sorts of first reaction were searched. On a layer those were up to three sorts at what is left of the surface, and one attack on the inhibitor.", "known_errors": "Such calculations failed our test of whether they predict a measured selectivity. A kinetic rule, which we fixed beforehand, turned their energies into a call of growth on one surface, on the other, or with no selectivity. It was right for 22 of 50 published cases (44%), where always saying “no selectivity” is right for 25. Of the 25 selective cases it got 6 and had 3 backwards, and it called 9 of the other 25 selective. Where all the functionals agreed it was right for 19 of 38. On 24 further cases it got 11, as does that same guess. This tests the slabs, the energies and that rule together, and says nothing of any one energy's accuracy. The simpler comparisons of rates that are given here weren't tested themselves, and neither they nor the methods' agreement should be read as a forecast of whether or where a film grows. Each surface is one small, ideal patch, which is taken to stay as it is. A rate is that of the most reactive site that was found, however scarce, so a face with few such sites can seem as reactive as one with many. Steps, grain boundaries, dirt, later reactions, the precursor's decomposition in the gas and the growth of nuclei are left out, so a ratio of first steps' rates isn't a film's selectivity. This method's transition states missed our check against measurements: r²SCAN+rVV10 put 18 of 19, mostly of small molecules on silicon and metals, lower against the gas than experiments do, and was off by 0.38 eV on average (76% of their mean size, or 3.7 decades in a rate at 250 °C), and rev-vdW-DF2 by 0.30 eV (59%). A second check judged r²SCAN+rVV10's mean errors by pass marks that we fixed beforehand. Its measurements are mostly of small molecules, and its desorptions mostly of weakly bound ones, near 200 K. The 55 free-energy barriers to desorption from metals were 22% off, mostly too high, which passes, but is no better than guessing one value for all (rev-vdW-DF2 was 30% off, mostly too low, and misses). Without Au and Ag r²SCAN+rVV10's error is 32%, which would miss. The 31 on bare oxides and graphite were 18% off, which passes (rev-vdW-DF2 was 29% off, and misses). The 20 prefactors of desorption were 1.5 decades off, mostly too high, which only just passes, but is no better than guessing one value for all. The 16 free-energy barriers to a first reaction on metals were 26% off, mostly too low, which misses (rev-vdW-DF2 was 26% off, mostly too low, and misses). The 14 free-energy barriers to a layer's decomposition on metals were 51% off, mostly too high, which misses, and is no better than guessing one value for all (rev-vdW-DF2 was 50% off, and misses). The worst was four times too high, in a perfect layer that left its fragments no free site, and 3 more layers gave no value. The 10 chances that a precursor reacts at a collision were 4.2 decades off, too high in 8, which misses, and is no better than guessing one value for all (rev-vdW-DF2 was 4.0 decades off, too high in 8, and misses). About half of those references are our estimates from the dose that saturates a face, whereas the calculation is for its best site. The 12 chances that H₂ or CH₄ reacts at a collision with a metal were 1.6 decades off, too high in 12, which passes (rev-vdW-DF2 was 1.0 decades off, too high in 10, and passes). The 43 full layers' densities were 27% off, which misses. On metals the outcome was right for 42 of 43 molecules that react on heating, and 18 of 27 that leave whole, which misses. Another 5 of its slowest cases hadn't ended. No rate was checked for a precursor of Mo, Ru or Hf, on a native oxide, or for any precursor on a layer. The Si₃N₄ slab isn't in its lowest form. The values here count from the slab as it was prepared, unless they say otherwise.", "definitions": "Energies are electronic ones, in eV, with no zero-point term. A binding energy, a top and a reaction energy count from the surface and the molecule apart, and are negative where they lie lower. A reaction's top is its highest saddle, or what stands in for one, and its products may lie higher still. Its barrier is that top above the whole molecule's bound state, as it's given. No barrier was searched between that state and the gas or a path's start, so the desorption barrier is taken as the binding's size. A reaction's values are those of the site where its path was followed, and its product may lie lower at another. A table of the fastest reaction's rates takes each method's own fastest at each temperature. But on a layer each reaction's way in from the gas was followed too, and gives the top where it's the harder step. A layer's loss counts from the intact layer, with any co-reactant apart. It's that of one of the better-held molecules, so a weaker one may go sooner, and the last ones later. A method that has no value for it is given r²SCAN+rVV10's in the fates. Those and the uptakes are a freshly dosed layer's, before any co-reactant. A star marks what is bound to the surface, and ·H a molecule or ligand that has taken up a hydrogen.", "rates": {"about": "Rates are by transition-state theory, from each named method's energies on r²SCAN+rVV10's structures, with a value for each temperature. The spread is the range of the methods' logarithms. rev-vdW-DF2 and optB88-vdW are close kin, so their agreement shows little. Gases are ideal, with their translation, rigid rotation, symmetry number and spin. Calculated vibrations are r²SCAN+rVV10's harmonic ones, of the whole molecule and of the surface's light atoms that it engages. A small imaginary one counts as real, and any under 50 cm⁻¹ is raised to that. Estimated vibrations come from a rule of ours, which turns a gas's rigid motions into soft vibrations and is fitted to calculated ones, so their prefactors are only typical ones. On 919 calculated states, most of them outside that fit, it misses the free energy's thermal part by 12% on average (about 13-fold in a rate at 280 °C), and by far more with bulky ligands, so it's shifted to match a like calculated state where there is one. For a bulky precursor that is bonded or reacting on an insulator's layer, that shift instead comes from fits of ours to how tightly its structure is held, made on about 4,000 calculated states. With each face left out in turn, they miss those states' thermal part by 5% on average (about threefold in a rate at 250 °C). They're less sure in the most crowded states, and at a top that is no saddle. On a conductor's layer the same fits are used, and are less sure, since they were made on insulators. They're corrected there by half of their mean miss on the clean face, for that precursor or else for others. Every site is taken to cover 0.2 nm², to match the calculated one, to ignore its neighbours and to trap each molecule that strikes it while it's empty. Desorption follows from that by detailed balance. “At once” marks a constant over kT/h, about 10¹³ s⁻¹, where this theory fails and no spread is given. A reaction's rate is how fast an unreacted site is converted for good, if that were its only reaction. A product can fall back until its by-product leaves, or until a further step uses it up, which is assumed to take a second. Only the time that a site spends unreacted is counted, so a rate can exceed that step's. A layer's group that leaves as a molecule counts as lost only once it's in the gas. An H atom that splits off an arriving molecule on a metal is assumed not to return. The rate includes the wait for a molecule, so it can't exceed the collisions, and methods that all reach that limit may still differ on the barrier. Tunnelling, other conformers and a weakly bound molecule's free gliding are left out, so the spread isn't the whole error. These are single steps on an ideal face, and not rates of growth.", "celsius": [150, 250, 350], "pressures_Pa": {"precursor": 10, "inhibitor": 100, "co-reactant": 100}}, "surfaces": {"TiN(100)": {"is": "bare TiN(100)", "work_function_eV": {"r²SCAN+rVV10": 2.79}}, "Si₃N₄": {"is": "amorphous Si₃N₄ with 4.3 NH₂ and 4.3 NH per nm²", "note": "This is one patch of 1.2 nm² of one glass, whose sites differ from each other and from other patches'. Its top has tetrahedra that share an edge, which may be unusually reactive.", "slab's_band_edges_from_the_vacuum_eV": {"r²SCAN+rVV10": {"highest_filled": -4.53, "lowest_empty": -0.76}, "HSE06-D3(BJ)": {"highest_filled": -5.15, "lowest_empty": -0.75}}}}, "precursor_on_the_clean_surfaces": {"TiN(100)": {"cell": "1.16 nm², 104 atoms before the gas, 3×3 k-points and 510 eV", "doubts": ["Some of these results are doubtful; see the notes after them."], "whole_molecule": {"held_by": "no bond or hydrogen bond, going by distances", "shortest_distances_Å": {"its C to the face's Ti": 2.78}, "bader_charge_of_the_bound_molecule_e": -0.08, "binding_energy_eV": {"r²SCAN+rVV10": -1.09, "rev-vdW-DF2": -0.86, "optB88-vdW": -1.1, "spread": "0.24 eV (22%)"}, "vibrations": "calculated", "desorption": {"log10_prefactor_per_second_at_250_C": 17.9, "log10_rate_constant_per_second": {"r²SCAN+rVV10": [5.9, 8.2, 9.8], "rev-vdW-DF2": [8.6, 10.4, 11.6], "optB88-vdW": [5.8, 8.2, 9.7], "spread": [2.8, 2.2, 1.9]}}}, "fastest_reaction_by_r²SCAN+rVV10_at_250_C": {"equation": "Ru(EtCp)₂ → C₁₄H₁₇Ru* + H*, by C–H scission, on the face's metal atoms", "doubts": ["Some of these results are doubtful; see the notes after them."], "sort": "scission of one of its C–H bonds on the face's metal atoms", "lengths_at_its_top_Å": {"C–H, parting": 2.07}, "bader_charge_of_the_gas's_atoms_at_its_end_e": -1.14, "reaction_energy_eV": {"r²SCAN+rVV10": -0.68, "rev-vdW-DF2": -0.2, "optB88-vdW": -0.58, "spread": "0.48 eV (71%)"}, "vibrations": "calculated", "log10_prefactor_per_second_at_250_C": 13.2, "notes_on_the_results": {"doubts": ["By r²SCAN+rVV10 at 250 °C its H could return within a second, so its rate holds only if that H is carried off.", "On its path the molecule comes near its periodic image, so the values include that contact.", "Its reaction energy is that of a lower form of the product, to which no way was calculated."]}}, "other_reactions": [{"equation": "Ru(EtCp)₂ → C₁₄H₁₇Ru* + H*, by C–H scission, with the H going to the face's N", "doubts": ["Some of these results are doubtful; see the notes after them."], "r²SCAN+rVV10": {"reaction_energy_eV": -0.38}, "notes_on_the_results": {"doubts": ["At 250 °C its product mostly falls back.", "On its path the molecule comes near its periodic image, so the values include that contact."]}}, {"equation": "Ru(EtCp)₂ → Ru(EtCp)* + EtCp*", "r²SCAN+rVV10": {"reaction_energy_eV": -1.98}}], "notes_on_the_results": {"doubts": ["The program warned of the electronic state or energy of the bound molecule (density in vacuum)."]}}, "Si₃N₄": {"cell": "1.16 nm², 105 atoms before the gas, 1×1 k-points and 510 eV", "doubts": ["Some of these results are doubtful; see the notes after them."], "whole_molecule": {"held_by": "no bond or hydrogen bond, going by distances", "shortest_distances_Å": {"its H to the face's Si": 2.65}, "bader_charge_of_the_bound_molecule_e": -0.01, "binding_energy_eV": {"r²SCAN+rVV10": -0.91, "rev-vdW-DF2": -0.8, "optB88-vdW": -1.08, "HSE06-D3(BJ)": -1.05, "ωB97M-V": -1.04, "spread": "0.28 eV (31%)"}, "vibrations": "calculated", "desorption": {"log10_prefactor_per_second_at_250_C": 17.6, "log10_rate_constant_per_second": {"r²SCAN+rVV10": [8.0, 9.8, 11.0], "rev-vdW-DF2": [9.3, 10.9, 12.0], "optB88-vdW": [6.0, 8.2, 9.7], "HSE06-D3(BJ)": [6.3, 8.5, 9.9], "ωB97M-V": [6.5, 8.6, 10.0], "spread": [3.3, 2.7, 2.3]}}}, "fastest_reaction_by_r²SCAN+rVV10_at_250_C": {"equation": "N–H* + Ru(EtCp)₂ → N–Ru(EtCp)* + EtCpH", "doubts": ["Some of these results are doubtful; see the notes after them."], "sort": "exchange of its EtCp with the face's N–H", "lengths_at_its_top_Å": {"N–H, parting": 1.43, "H–C, forming": 1.29, "Ru–N, forming": 2.11}, "reaction_energy_with_the_by_product_in_the_gas_eV": {"r²SCAN+rVV10": 1.74, "rev-vdW-DF2": 1.67, "optB88-vdW": 1.47, "HSE06-D3(BJ)": 1.69, "ωB97M-V": 1.82, "spread": "0.35 eV (20%)"}, "desorption_barrier_of_the_by_product_eV": {"r²SCAN+rVV10": 0.66, "rev-vdW-DF2": 0.56, "optB88-vdW": 0.74, "HSE06-D3(BJ)": 0.54, "ωB97M-V": 0.48, "spread": "0.26 eV (39%)"}, "vibrations": "calculated", "log10_prefactor_per_second_at_250_C": 12.3, "notes_on_the_results": {"doubts": ["A stretch of its way has no located saddle, and a higher one may lie there.", "A path with a saddle 0.18 eV lower was passed over, for its poorer product or its other stages."]}}, "notes_on_the_results": {"doubts": ["The bound molecule comes within 2.7 Å of its periodic image, so its energy includes that contact."]}}}, "inhibitor_on_the_clean_surfaces": {"TiN(100)": {"cell": "1.16 nm², 104 atoms before the gas, 3×3 k-points and 510 eV", "whole_molecule": {"held_by": "1 bond between its S and the face's Ti", "shortest_distances_Å": {"its S to the face's Ti": 2.66}, "bader_charge_of_the_bound_molecule_e": -0.01, "binding_energy_eV": {"r²SCAN+rVV10": -0.8, "rev-vdW-DF2": -0.72, "optB88-vdW": -0.78, "spread": "0.08 eV (10%)"}, "vibrations": "calculated", "desorption": {"log10_prefactor_per_second_at_250_C": 16.1, "log10_rate_constant_per_second": {"r²SCAN+rVV10": [7.8, 9.4, 10.4], "rev-vdW-DF2": [8.8, 10.2, 11.1], "optB88-vdW": [8.0, 9.6, 10.6], "spread": [1.0, 0.8, 0.7]}}}, "fastest_reaction_by_r²SCAN+rVV10_at_250_C": {"equation": "MeSH → SMe* + H*, by S–H scission, with the H going to the face's N", "doubts": ["Some of these results are doubtful; see the notes after them."], "sort": "scission of its S–H bond at the face's N", "lengths_at_its_top_Å": {"S–H, parting": 1.54, "H–N, forming": 1.44}, "bader_charge_of_the_gas's_atoms_at_its_end_e": -0.24, "vibrations": "calculated and estimated", "log10_prefactor_per_second_at_250_C": 12.5, "notes_on_the_results": {"doubts": ["By r²SCAN+rVV10 at 250 °C its H could return within a second, so its rate holds only if that H is carried off."]}}, "other_reactions": [{"equation": "MeSH → SMe* + H*, by S–H scission, on the face's metal atoms"}, {"equation": "MeSH → CH₃S* + H*, by C–H scission, with the H going to the face's N", "notes_on_the_results": {"doubts": ["At 250 °C its product mostly falls back."]}}]}, "Si₃N₄": {"cell": "1.16 nm², 105 atoms before the gas, 1×1 k-points and 510 eV", "whole_molecule": {"held_by": "1 hydrogen bond between its H and the face's N and 1 hydrogen bond between its S and the face's H", "shortest_distances_Å": {"its H to the face's N": 1.98, "its S to the face's H": 2.46}, "bader_charge_of_the_bound_molecule_e": -0.04, "binding_energy_eV": {"r²SCAN+rVV10": -0.61, "rev-vdW-DF2": -0.58, "optB88-vdW": -0.67, "HSE06-D3(BJ)": -0.7, "ωB97M-V": -0.57, "spread": "0.13 eV (21%)"}, "vibrations": "calculated", "desorption": {"log10_prefactor_per_second_at_250_C": 16.0, "log10_rate_constant_per_second": {"r²SCAN+rVV10": [9.8, 11.0, 11.8], "rev-vdW-DF2": [10.3, 11.4, 12.1], "optB88-vdW": [9.2, 10.5, 11.3], "HSE06-D3(BJ)": [8.8, 10.2, 11.1], "ωB97M-V": [10.3, 11.4, 12.1], "spread": [1.5, 1.2, 1.0]}}}, "fastest_reaction_by_r²SCAN+rVV10_at_250_C": {"equation": "NH₂* + MeSH → SMe* + NH₃", "sort": "condensation of its S–H with the face's N–H group", "lengths_at_its_top_Å": {"S–H, parting": 2.28, "H–N, forming": 1.03, "Si–S, forming": 2.82}, "desorption_barrier_of_the_by_product_eV": {"r²SCAN+rVV10": 0.56, "rev-vdW-DF2": 0.53, "optB88-vdW": 0.58, "HSE06-D3(BJ)": 0.58, "ωB97M-V": 0.57, "spread": "0.05 eV (9%)"}, "vibrations": "calculated", "log10_prefactor_per_second_at_250_C": 11.8}, "other_reactions": [{"equation": "MeSH → SMe* + H*, by S–H scission, opening one of the face's Si–N bonds", "notes_on_the_results": {"doubts": ["At 250 °C its product mostly falls back."]}}]}}, "inhibitor_layers": {"TiN(100)": {"form": "a layer of CH₃S from MeSH, held by S–Ti bonds (MeSH → CH₃S* + ½ H₂)", "doubts": ["Some of these results are doubtful; see the notes after them."], "molecules_in_the_cell": 11, "molecules_per_nm2": 6.2, "height_Å": 4.0, "bonds_to_the_face": {"S–Ti": {"for_each_molecule": 1.9, "mean_Å": 2.56}}, "share_of_the_face_hidden_from_above": 0.94, "widest_opening_from_above_Å": 0.9, "widest_opening_with_one_missing_Å": 1.4, "energy_of_adding_the_first_eV": {"r²SCAN+rVV10": -1.33, "rev-vdW-DF2": -1.16, "optB88-vdW": -1.25, "spread": "0.17 eV (13%)"}, "loss_by_heat": {"equation": "CH₃S* → CH₃* + S*", "doubts": ["Some of these results are doubtful; see the notes after them."], "reaction_energy_eV": {"r²SCAN+rVV10": 0.93, "rev-vdW-DF2": 1.14, "optB88-vdW": 1.03, "spread": "0.21 eV (23%)"}, "vibrations": "calculated and estimated", "log10_rate_of_crossing_its_top_per_molecule_per_second": {"r²SCAN+rVV10": [-8.5, -4.5, -1.8], "rev-vdW-DF2": [-8.2, -4.3, -1.6], "optB88-vdW": [-7.6, -3.8, -1.2], "spread": [0.9, 0.7, 0.6]}, "notes_on_the_results": {"doubts": ["By r²SCAN+rVV10 at 250 °C its product mostly falls back, so its rate of crossing is an upper limit on its decomposing by this path.", "In CH₃S* → CH₃* + S* nothing was followed to the gas. Its products lie where the path ended, which may be far above their lowest places. So the molecule may decompose nearly as fast as it crosses that top."]}}, "loss_by_H₂": {"equation": "CH₃S* + H₂ → MeSH + H*", "doubts": ["Some of these results are doubtful; see the notes after them."], "note": "In r²SCAN+rVV10 its top is crossed far faster than this, and the rate is set by the escape of what leaves.", "reaction_energy_with_the_by_product_adsorbed_eV": {"r²SCAN+rVV10": 0.54, "rev-vdW-DF2": 0.65, "optB88-vdW": 0.6, "spread": "0.11 eV (20%)"}, "reaction_energy_with_the_by_product_in_the_gas_eV": {"r²SCAN+rVV10": 1.5, "rev-vdW-DF2": 1.53, "optB88-vdW": 1.6, "spread": "0.10 eV (7%)"}, "vibrations": "calculated", "log10_rate_per_molecule_per_second": {"r²SCAN+rVV10": [-9.5, -6.2, -3.9], "rev-vdW-DF2": [-9.8, -6.4, -4.2], "optB88-vdW": [-10.6, -7.0, -4.7], "spread": [1.1, 0.8, 0.8]}, "notes_on_the_results": {"doubts": ["The layer is crowded, in that its weakest molecule gains 0.7 eV less than a lone one in r²SCAN+rVV10. Any one molecule's loss can relieve that, so a fast loss may only thin the layer."]}}, "notes_on_the_results": {"doubts": ["The program warned of the cell with 1 molecule (density in vacuum).", "The program warned of the cell with 2 molecules (density in vacuum).", "The program warned of the cell with 4 molecules (density in vacuum).", "The program warned of the cell with 5 molecules (density in vacuum).", "The program warned of the cell with 6 molecules (density in vacuum).", "The program warned of the cell with 7 molecules (density in vacuum).", "The program warned of the cell with 9 molecules (density in vacuum).", "The program warned of the cell with 10 molecules (density in vacuum).", "The program warned of the cell with 11 molecules (density in vacuum).", "The program warned of the cell with 12 molecules (density in vacuum).", "The program warned of the layer with a hole (density in vacuum)."]}}, "Si₃N₄": {"form": "a layer of CH₃S from MeSH, held by S–Si bonds, in place of some of the face's NH₂ (MeSH + NH₂* → CH₃S* + NH₃)", "molecules_in_the_cell": 4, "molecules_per_nm2": 3.4, "height_Å": 2.1, "bonds_to_the_face": {"S–Si": {"for_each_molecule": 1.0, "mean_Å": 2.16}}, "share_of_the_face_hidden_from_above": 0.61, "widest_opening_from_above_Å": 3.7, "face's_protons_left_in_the_cell": {"N–H": 7}, "energy_of_adding_the_first_eV": {"r²SCAN+rVV10": -0.2, "rev-vdW-DF2": -0.24, "optB88-vdW": -0.26, "HSE06-D3(BJ)": -0.36, "ωB97M-V": -0.22, "spread": "0.16 eV (80%)"}, "notes_on_the_results": {"doubts": ["By r²SCAN+rVV10 this form wouldn't be taken up in 100 s at 100 Pa and then stay for a second, between 100 and 300 °C, so the layer may not form."]}}}, "precursor_on_a_full_layer": {"TiN(100)": {"cell": "1.78 nm², with 215 atoms in the slab and its layer, 2×2 k-points and a cutoff of 510 eV", "not_searched": ["The clean face's reaction Ru(EtCp)₂ → Ru(EtCp)* + EtCp* wasn't searched here.", "The clean face's reaction Ru(EtCp)₂ → C₁₄H₁₇Ru* + H*, by C–H scission, with the H going to the face's N wasn't searched here.", "The products of scission of one of its C–H bonds on the face's metal atoms didn't keep their bonds as DFT relaxed them."], "whole_molecule": {"held_by": "no bond or hydrogen bond, going by distances", "shortest_distances_Å": {"its H to an inhibitor's S": 2.82}, "height_of_its_Ru_above_the_undisturbed_layer's_highest_heavy_atom_Å": 2.8, "bader_charge_of_the_bound_molecule_e": 0.0, "binding_energy_eV": {"r²SCAN+rVV10": -0.77, "rev-vdW-DF2": -0.68, "optB88-vdW": -0.91, "spread": "0.23 eV (30%)"}, "vibrations": "estimated", "desorption": {"log10_prefactor_per_second_at_250_C": 18.2, "log10_rate_constant_per_second": {"r²SCAN+rVV10": [10.4, 11.9, 12.9], "rev-vdW-DF2": [11.5, 12.8, "at once"], "optB88-vdW": [8.7, 10.6, 11.8], "spread": [2.8, 2.2, null]}}}}, "Si₃N₄": "It wasn't calculated, since this layer isn't shown to stay at any of these temperatures, by any of the methods."}, "precursor_on_a_layer_with_one_molecule_missing": {"TiN(100)": {"cell": "1.78 nm², with 210 atoms in the slab and its layer, 2×2 k-points and a cutoff of 510 eV", "not_searched": ["The clean face's reaction Ru(EtCp)₂ → Ru(EtCp)* + EtCp* wasn't searched here.", "The clean face's reaction Ru(EtCp)₂ → C₁₄H₁₇Ru* + H*, by C–H scission, with the H going to the face's N wasn't searched here."], "whole_molecule": {"held_by": "no bond or hydrogen bond, going by distances", "shortest_distances_Å": {"its H to an inhibitor's S": 2.88}, "height_of_its_Ru_above_the_undisturbed_layer's_highest_heavy_atom_Å": 3.6, "bader_charge_of_the_bound_molecule_e": 0.01, "binding_energy_eV": {"r²SCAN+rVV10": -0.68, "rev-vdW-DF2": -0.59, "optB88-vdW": -0.84, "spread": "0.25 eV (37%)"}, "vibrations": "estimated", "desorption": {"log10_prefactor_per_second_at_250_C": 18.2, "log10_rate_constant_per_second": {"r²SCAN+rVV10": [11.5, 12.8, "at once"], "rev-vdW-DF2": [12.5, "at once", "at once"], "optB88-vdW": [9.6, 11.2, 12.4], "spread": [2.9, null, null]}}}, "fastest_reaction_by_r²SCAN+rVV10_at_250_C": {"equation": "Ru(EtCp)₂ → C₁₄H₁₇Ru* + H*, by C–H scission, on the face's metal atoms", "doubts": ["Its way in between the inhibitors wasn't followed all the way from the gas, and may have a higher point.", "Some of these results are doubtful; see the notes after them."], "sort": "scission of one of its C–H bonds on the face's metal atoms", "lengths_at_its_top_Å": {"C–H, parting": 1.72}, "reaction_energy_eV": {"r²SCAN+rVV10": 1.32, "rev-vdW-DF2": 1.64, "optB88-vdW": 1.24, "spread": "0.40 eV (30%)"}, "vibrations": "estimated", "log10_prefactor_per_second_at_250_C": 12.4, "notes_on_the_results": {"doubts": ["By r²SCAN+rVV10 at 250 °C its H could return within a second, so its rate holds only if that H is carried off."]}}, "other_reactions": [{"equation": "[CH₃S]* + Ru(EtCp)₂ → EtCp* + [CH₃S]Ru(EtCp), where the inhibitor's group is in square brackets", "r²SCAN+rVV10": {"reaction_energy_with_the_by_product_in_the_gas_eV": 3.93}, "notes_on_the_results": {"doubts": ["It rises to its products, with no saddle.", "In the learned potential its products didn't keep the equation's bonds while they lay together on the surface, so only their energy apart is given."]}}]}, "Si₃N₄": "It wasn't calculated, since this layer isn't shown to stay at any of these temperatures, by any of the methods."}, "comparison": {"about": "These are calculated steps on ideal slabs, and no forecast of whether or where a film grows, even where the methods agree. A rule that we built on such steps called 22 of 50 published cases of selective deposition rightly (44%), where always saying “no selectivity” gets 25. What follows comes from the same states as the rates above. The precursor's uptake is how often an empty site gains it for at least a second. Where the bound molecule stays that long, every collision is assumed to count, less any that a calculated saddle before that state turns back. Otherwise it's the collisions times the chance of its likeliest reaction that leaves its central atom there. It has a range where a product can fall back or carry that atom off, or where the whole molecule, if it ignored its neighbours, would fill most sites but leaves within a second, as the further step that uses that state up takes a second or no time. Where r²SCAN+rVV10 has a by-product leave within that second, its calculated exit is the further step, and gives no range. By our own criterion the inhibitor stays where a lone molecule takes the layer's form within 100 s at 100 Pa, and then can't return to the gas within a second. A form that loses an H to a metal, or an acidic one to a bare metallic nitride's N or a metal's adsorbed O (whose hop to the metal is assumed), stays instead unless it's over 0.2 eV uphill in free energy, with that H adsorbed or gone as H₂ at 0.1 Pa, and always where we lack the H's energy. The layer is then taken to be complete, unless heat removes one of its molecules, or takes one over the top of a scission on a metal (other than a β hydrogen's), within a second, which may only thin it, and the precursor then has no rate. Nor has it where a form that wouldn't last crosses such a top, or loses one of two fragments other than H, sooner than it returns to the gas. Otherwise, where no form stays the surface is taken to be clean, though a few molecules may still break there, and where only another form does, whose layer wasn't calculated, the precursor has no rate. A layer is full by our own cut-off on what a further molecule gains, and a missing molecule's site is as it was before the inhibitor came. Further bonds, cross-links and reactions of a molecule's leftover ligands are left out, and only a few sorts of loss were searched. A form that has given off a by-product is assumed not to return, though on a hydroxylated oxide it might, by taking a neighbouring OH's proton.", "the_inhibitor's_fate": {"TiN(100)": {"r²SCAN+rVV10": ["stays", "stays", "stays"], "rev-vdW-DF2": ["stays", "stays but may not fill its layer", "stays but may not fill its layer"], "optB88-vdW": ["stays", "stays", "stays"]}, "Si₃N₄": {"r²SCAN+rVV10": ["reacts too slowly to stay", "reacts too slowly to stay", "reacts too slowly to stay"], "rev-vdW-DF2": ["reacts too slowly to stay", "reacts too slowly to stay", "reacts too slowly to stay"], "optB88-vdW": ["reacts too slowly to stay", "reacts too slowly to stay", "reacts too slowly to stay"], "HSE06-D3(BJ)": ["reacts too slowly to stay", "reacts too slowly to stay", "reacts too slowly to stay"], "ωB97M-V": ["reacts too slowly to stay", "reacts too slowly to stay", "reacts too slowly to stay"]}}, "log10_of_the_precursor's_uptake_on_TiN(100)_over_that_on_Si₃N₄": {"without the inhibitor": {"r²SCAN+rVV10": ["16.6 to 21.8", "13.5 to 17.7", "11.4 to 15.0"], "rev-vdW-DF2": ["14.8 to 18.7", "12.1 to 15.2", "10.2 to 12.9"], "optB88-vdW": ["14.2 to 17.1", "11.6 to 13.9", "9.8 to 11.8"], "spread": [4.7, 3.8, 3.2]}}, "at_250_C": {"the inhibitor": "By r²SCAN+rVV10, on TiN(100) the inhibitor stays, and on Si₃N₄ it reacts too slowly to stay. On TiN(100) the layer's form lasts only if the H that it loses is carried off.", "without the inhibitor": "By r²SCAN+rVV10, on TiN(100) the precursor is taken up by reacting (Ru(EtCp)₂ → C₁₄H₁₇Ru* + H*, by C–H scission, on the face's metal atoms), at about 10^-3 s⁻¹, or at about 10^1 s⁻¹ if the product of another path (Ru(EtCp)₂ → C₁₄H₁₇Ru* + H*, by C–H scission, with the H going to the face's N), which can fall back, is used up at once. On TiN(100) that holds only if the H that it loses doesn't return. On Si₃N₄ the precursor is taken up by reacting (N–H* + Ru(EtCp)₂ → N–Ru(EtCp)* + EtCpH), at under 10^-10 s⁻¹. On Si₃N₄ part of that reaction's way has no calculated top, so the rate may be too high. On Si₃N₄ that reaction may have an easier way than the one that is given, so the rate may be too low. Its calculated uptake is at least tenfold faster on TiN(100) by all 3 methods."}}, "run_times": {"about": "Measured hours of all the calculations that this pair draws on, most of which other records share. A card is a GPU.", "programs": ["dft", "dft", "PET-MAD-S 1.6.0", "dft-python", "simple-dftd3 1.7"], "r²SCAN+rVV10": {"core_hours": 1536.91, "card_hours": 0.33}, "rev-vdW-DF2": {"core_hours": 183.57}, "optB88-vdW": {"core_hours": 175.52}, "HSE06-D3(BJ)": {"core_hours": 11.93, "card_hours": 0.08}, "ωB97M-V": {"core_hours": 23.98, "card_hours": 0.13}, "searches, and other runs": {"core_hours": 698.77, "card_hours": 0.27}}}